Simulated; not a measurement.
{"series": "Ti(CH3NCH2)(N(CH3)2)* → Ti(N(CH3)2)* + CH3NCH2* on Al₃Ti(110)", "what_changes": "the layer that covers the face", "about": "These values are gathered from the members' own records, and the series may have further members that aren't given here. A pair of members is compared in the methods that have both. The methods disagree on it if two put it in opposite orders, each by more than any stated margin, and it's otherwise too close to tell if one is within that margin. Signs are counted likewise. A percentage is null where the mean size is within the margin. Agreement between methods doesn't show that they're right.", "quantities": [{"quantity": "the top above the reactants, in eV", "methods_and_checks": ["Plane-wave PAW DFT. rev-vdW-DF2 made the structures and vibrations, from starts that learned potentials proposed, and r²SCAN+rVV10, optB88-vdW and RPBE are single points on those structures. optB88-vdW is close kin to rev-vdW-DF2, so their agreement shows little. RPBE has no dispersion, so it binds large fragments too weakly, to the slab and to each other. A star marks what is adsorbed. Energies are electronic, with no zero-point energy unless they say so. PET-MAD ran with D3 dispersion. A covered cell keeps its whole layer, and no barrier to getting through that is counted. Against 15 barriers of small molecules on Ru, Rh, Ir and NiAl, derived from measurements (three are those of functionals that match molecular beams, one of them RPBE), the mean absolute error was 0.41 eV (46% of the mean size) in rev-vdW-DF2, 0.50 (55%) in r²SCAN+rVV10, 0.35 (39%) in optB88-vdW and 0.16 (18%) in RPBE. On average rev-vdW-DF2 put the 7 from the gas 0.56 eV (77%) too low, the 5 splittings on the surface 0.29 eV (31%) too low and the 3 recombinations 0.28 eV (22%) too high. In rev-vdW-DF2, 29 differences between them of over 0.2 eV (0.87 on average) were 58% off, and 86% had the right sign. So rev-vdW-DF2 missed our pass mark (0.2 eV and 25%, with differences under 50% off and 85% right in sign). RPBE met it. Trends between faces are barely tested. No measured case had a halogen, a precursor or a large ligand, or was on Mo or a silicide. That check is of clean faces. Among spectators only two values were checked, water's binding among O on Ru and CO's barrier to burning among O on Rh (with 0.44 of a layer, against the measured 0.5), and the mean absolute error was 0.18 eV (20% of the mean size) in rev-vdW-DF2, 0.33 (37%) in r²SCAN+rVV10, 0.18 (21%) in optB88-vdW and 0.27 (30%) in RPBE. These are too few for a pass."], "members": [{"member": "none", "rev-vdW-DF2": 1.63, "r²SCAN+rVV10": 1.77, "optB88-vdW": 1.57, "RPBE": 1.6}, {"member": "C*, 12 in the cell, or 8.6 a nm²", "note": "Its own record lists doubts. ", "r²SCAN+rVV10": 1.76, "optB88-vdW": 1.59, "RPBE": 1.56}]}]}